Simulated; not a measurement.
{"material": "Os(0001) on CaTiO₃(001) (orthorhombic perovskite structure)", "family": "metal films on oxides and halides", "design": {"metal": "Os(0001)", "substrate": "CaTiO3(001)"}, "interface": "Os(0001) on CaTiO₃(001) (orthorhombic perovskite structure)", "metal_structure": "hcp", "model": "A clean film on a clean face, at 0 K. It is strained to a common cell with at least six of its atoms to a layer, and never to a smaller one or a multiple of that, even where the two lattices match, so it usually meets the face at many different sites. The work of adhesion is the work to part them, or twice the metal's surface energy if that is less. The contact angle follows from it by the Young–Dupré equation.", "method": "r²SCAN+rVV10 with PAW at 450 eV, in the DFT code. The learned potential PET-MAD searched for the face's reconstruction and the film's placing, and DFT relaxed the lowest that it found, with the ceramic's lower half held and the film's outer layers rigid. There is no dipole correction. Each material's crystal and surface energy, and an insulator's band edges, were calculated once beforehand, and aren't among this design's timed runs.", "check_against_measurements": {"summary": "The work of adhesion was compared with published wetting, mostly read at second hand (Harding 1970, Ogino 1973, Li 1992, Gladkikh 2015, and others). Nearly all is of liquid drops, whose works were divided by 0.78, the median ratio of the liquids' measured tensions to the calculated surface energies. On 46 pairs, changes were 0.73 J/m² off, against 0.84 for predicting none, but changes of substrate alone were no better than predicting none, and Fe, Co and Ni on silica came out about 1 J/m² too low. So the least change is supported only for a change of metal. A single contact angle, fitted to all pairs, does better, at 0.60. Pairs that reacted in the laboratory were left out, though some are allowed here, such as Ti on MgO. The angle was not scored, and the height and the barrier are unchecked. Three pairs that were found later, on Y₂O₃ and BaTiO₃, were missed by 0.4 to 0.6 J/m², and leave those figures nearly as they are. Only 16 of the listed crystals were compared, so the rest are unchecked, as are films of Sb, Bi and compounds.", "properties": {"work of adhesion": {"bar": "missed, with an error in a change of 0.73 J/m² where at most 0.45 was allowed, and 73% of signs right where 80% were needed", "least_change_taken_as_resolved": "0.8 J/m²"}}, "failed": {"a work of adhesion's change between two substrates": "an error in a change of 0.68 J/m², against a bar of 0.45 and 0.60 for predicting no change"}}, "warnings": ["A barrier below about 1 eV may be no barrier at all, since r²SCAN's Fermi level stops near its own conduction edge, which lies up to 0.8 eV below HSE06's.", "There is no Hubbard U, and no spin unless the metal is a magnet, so electrons that pass to the oxide's cations are poorly described."], "work_of_adhesion_J_per_m2": 1.27, "work_to_part_J_per_m2": 1.27, "work_to_part_before_sides_relax_J_per_m2": 2.25, "work_to_part_by_PET_MAD_J_per_m2": 0.72, "given_back_as_sides_relax_J_per_m2": {"film": 0.1, "ceramic": 0.87}, "contact_angle_degrees": 131, "metal_surface_energy_J_per_m2": 3.64, "ceramic_surface_energy_mean_of_both_faces_J_per_m2": 1.35, "first_layer_above_highest_ceramic_atom_angstrom": 1.69, "first_layer_to_nearest_ceramic_atom": {"Os–O": {"least_angstrom": 2.04, "mean_angstrom": 2.52, "film_atoms": 20, "film_atoms_near_the_least": 12, "near_means_within_angstrom": 0.35}, "Os–Ca": {"least_angstrom": 3.01, "mean_angstrom": 3.46, "film_atoms": 20, "film_atoms_near_the_least": 9, "near_means_within_angstrom": 0.35}, "Os–Ti": {"least_angstrom": 2.82, "mean_angstrom": 3.35, "film_atoms": 20, "film_atoms_near_the_least": 9, "near_means_within_angstrom": 0.35}}, "in_the_top_angstrom_of_a_cell_of_the_bare_face": "4 O, 2 Ca and 2 Ti", "area_angstrom2": 124.0, "film_principal_strains": [-0.0102, -0.0294], "angle_as_laid_between_film_shortest_in_plane_bond_and_face_shortest_repeat_degrees": 25.0, "k_mesh": [3, 2, 1], "electron_barrier_with_HSE06_edges_eV": 0.34, "ceramic_HSE06_gap_on_its_mesh_eV": 3.94, "barrier_range_over_the_middle_atoms_eV": 0.86, "barrier_definition": "The bulk's HSE06 conduction edge, lined up on the electrostatic potential at the slab's middle atoms, less the slab's r²SCAN+rVV10 Fermi level. The range is the span of those atoms' line-ups. That span is between single sites of a thin, relaxed slab, and isn't the mean's error. In 173 test designs the innermost atoms alone moved the mean by at most about 0.25 eV.", "bulk_HSE06_and_r2SCAN_edges_seconds_on_16_CPUs": 83, "crystals": ["CaTiO₃ is indexed in Pnma, with a = 5.435 Å, b = 7.608 Å, c = 5.350 Å, as DFT relaxed it. It started from the Crystallography Open Database's entry 1567488, which PET-MAD relaxed first."], "structure_relaxed_by_PET_MAD": {"cell_angstrom": [[5.435, 7.608, 0.0], [-10.869, 7.608, 0.0], [0.0, 0.0, 29.485]], "elements": ["O", "O", "O", "O", "O", "O", "O", "O", "O", "Ca", "Ca", "Ca", "Ti", "Ti", "Ti", "Ti", "Ti", "Ti", "Ca", "Ca", "Ca", "O", "O", "O", "O", "O", "O", "O", "O", "O", "O", "O", "O", "O", "O", "O", "O", "O", "O", "Ca", "Ca", "Ca", "Ti", "Ti", "Ti", "Ti", "Ti", "Ti", "Ca", "Ca", "Ca", "O", "O", "O", "O", "O", "O", "O", "O", "O", "O", "O", "O", "O", "O", "O", "O", "O", "O", "Ca", "Ca", "Ca", "Ti", "Ti", "Ti", "Ti", "Ti", "Ti", "Ca", "Ca", "Ca", "O", "O", "O", "O", "O", "O", "O", "O", "O", "O", "O", "O", "O", "O", "O", "O", "O", "O", "Ca", "Ca", "Ca", "Ti", "Ti", "Ti", "Ti", "Ti", "Ti", "Ca", "Ca", "Ca", "O", "O", "O", "O", "O", "O", "O", "O", "O", "Os", "Os", "Os", "Os", "Os", "Os", "Os", "Os", "Os", "Os", "Os", "Os", "Os", "Os", "Os", "Os", "Os", "Os", "Os", "Os", "Os", "Os", "Os", "Os", "Os", "Os", "Os", "Os", "Os", "Os", "Os", "Os", "Os", "Os", "Os", "Os", "Os", "Os", "Os", "Os", "Os", "Os", "Os", "Os", "Os", "Os", "Os", "Os", "Os", "Os", "Os", "Os", "Os", "Os", "Os", "Os", "Os", "Os", "Os", "Os", "Os", "Os", "Os", "Os", "Os", "Os", "Os", "Os", "Os", "Os", "Os", "Os", "Os", "Os", "Os", "Os", "Os", "Os", "Os", "Os"], "positions_angstrom": [[-0.917, 11.352, 5.5], [-6.352, 11.352, 5.5], [-0.917, 3.744, 5.5], [-0.917, 7.666, 5.5], [-6.352, 7.666, 5.5], [4.517, 7.666, 5.5], [-2.886, 13.313, 5.98], [2.549, 5.705, 5.98], [-2.886, 5.705, 5.98], [-5.208, 9.509, 6.401], [0.227, 1.901, 6.401], [0.227, 9.509, 6.401], [-2.404, 7.555, 6.432], [-7.839, 7.555, 6.432], [3.031, 7.555, 6.432], [-2.404, 11.463, 6.432], [-7.839, 11.463, 6.432], [-2.404, 3.855, 6.432], [-5.246, 5.705, 6.199], [-5.246, 13.313, 6.199], [0.188, 5.705, 6.199], [-2.844, 9.509, 6.447], [-8.278, 9.509, 6.447], [2.591, 9.509, 6.447], [-4.314, 11.598, 7.495], [1.121, 3.99, 7.495], [-4.314, 3.99, 7.495], [-9.749, 7.42, 7.495], [1.121, 7.42, 7.495], [-4.314, 7.42, 7.495], [-1.641, 11.666, 8.058], [-7.075, 11.666, 8.058], [-1.641, 4.058, 8.058], [-7.075, 7.352, 8.058], [3.794, 7.352, 8.058], [-1.641, 7.352, 8.058], [-0.138, 9.509, 8.684], [-5.572, 9.509, 8.684], [-0.138, 1.902, 8.684], [-2.866, 13.313, 9.132], [2.568, 5.705, 9.132], [-2.866, 5.705, 9.132], [-5.295, 7.622, 9.054], [-10.73, 7.622, 9.054], [0.14, 7.622, 9.054], [-5.295, 11.397, 9.054], [0.14, 3.789, 9.054], [-5.295, 3.789, 9.054], [-2.463, 9.509, 9.134], [-7.897, 9.509, 9.134], [-2.463, 1.901, 9.134], [-5.307, 13.313, 9.452], [0.127, 5.705, 9.452], [-5.307, 5.705, 9.452], [-3.856, 11.104, 10.22], [1.579, 3.496, 10.22], [-3.856, 3.496, 10.22], [-3.856, 7.916, 10.22], [-9.291, 7.916, 10.22], [1.579, 7.916, 10.22], [-1.132, 11.133, 10.745], [-6.576, 11.131, 10.719], [-1.153, 3.519, 10.705], [-1.132, 7.892, 10.741], [-6.565, 7.876, 10.743], [4.294, 7.902, 10.735], [-8.082, 5.697, 11.471], [2.836, 5.712, 11.44], [-2.645, 5.728, 11.44], [-5.175, 9.523, 11.725], [0.252, 1.928, 11.742], [0.238, 9.529, 11.795], [-2.616, 7.621, 11.811], [-8.05, 7.623, 11.833], [2.827, 7.618, 11.814], [-2.596, 11.398, 11.86], [-8.052, 11.407, 11.813], [-2.632, 3.786, 11.835], [-5.574, 5.69, 11.747], [-5.55, 13.314, 11.757], [-0.177, 5.668, 11.718], [-2.844, 9.498, 12.221], [-8.269, 9.512, 12.196], [2.542, 9.502, 12.221], [-4.366, 11.616, 12.84], [1.046, 4.092, 12.874], [-4.378, 4.083, 12.914], [-9.827, 7.433, 12.829], [1.071, 7.226, 12.954], [-4.354, 7.291, 12.939], [-1.623, 11.621, 13.491], [-7.084, 11.637, 13.421], [-1.616, 4.105, 13.341], [-7.09, 7.29, 13.468], [3.767, 7.41, 13.448], [-1.619, 7.417, 13.465], [-0.004, 9.455, 14.258], [-5.669, 9.474, 14.103], [-0.255, 1.959, 14.184], [-8.238, 5.675, 14.634], [2.816, 5.694, 14.644], [-2.73, 5.744, 14.574], [-5.34, 7.627, 14.438], [-10.732, 7.628, 14.406], [0.114, 7.532, 14.453], [-5.319, 11.412, 14.393], [0.102, 3.827, 14.439], [-5.184, 3.849, 14.577], [-2.421, 9.532, 14.506], [-7.967, 9.572, 14.486], [-2.566, 1.805, 14.516], [-5.354, 13.324, 14.661], [-0.317, 5.628, 15.109], [-5.358, 5.685, 15.095], [-3.869, 11.094, 15.448], [1.702, 3.719, 15.353], [-3.495, 3.719, 15.357], [-3.853, 7.896, 15.537], [-9.266, 7.989, 15.418], [1.639, 7.551, 15.61], [4.34, 7.448, 17.511], [1.648, 3.638, 17.405], [-0.845, 2.468, 17.453], [2.151, 8.927, 17.54], [1.904, 6.349, 17.522], [-0.538, 5.209, 17.358], [-3.037, 3.976, 17.386], [-0.056, 10.461, 17.495], [-0.329, 7.852, 17.546], [-2.72, 6.705, 17.518], [-5.208, 5.551, 17.415], [-2.159, 12.026, 17.531], [-2.425, 9.354, 17.603], [-4.86, 8.203, 17.435], [-7.328, 7.08, 17.518], [-4.349, 13.535, 17.563], [-4.587, 10.892, 17.44], [-7.01, 9.739, 17.507], [1.364, 0.942, 17.444], [4.096, 4.798, 17.508], [-0.177, 1.106, 19.611], [2.523, 4.887, 19.584], [0.084, 3.767, 19.53], [-2.363, 2.626, 19.57], [2.807, 7.558, 19.647], [0.346, 6.399, 19.617], [-2.081, 5.266, 19.541], [-4.53, 4.149, 19.558], [0.627, 9.086, 19.669], [-1.819, 7.933, 19.66], [-4.282, 6.796, 19.593], [-6.698, 5.663, 19.602], [-1.538, 10.61, 19.656], [-4.02, 9.468, 19.628], [-6.428, 8.33, 19.628], [-8.884, 7.195, 19.618], [-3.728, 12.122, 19.626], [-6.159, 10.991, 19.629], [2.255, 2.243, 19.572], [4.968, 6.041, 19.658], [4.34, 7.44, 21.829], [1.622, 3.636, 21.829], [-0.823, 2.495, 21.829], [2.166, 8.962, 21.829], [1.894, 6.299, 21.829], [-0.552, 5.158, 21.829], [-2.997, 4.016, 21.829], [-0.008, 10.483, 21.829], [-0.28, 7.82, 21.829], [-2.725, 6.679, 21.829], [-5.171, 5.538, 21.829], [-2.182, 12.005, 21.829], [-2.454, 9.342, 21.829], [-4.899, 8.201, 21.829], [-7.345, 7.06, 21.829], [-4.356, 13.526, 21.829], [-4.628, 10.863, 21.829], [-7.073, 9.722, 21.829], [1.351, 0.973, 21.829], [4.068, 4.777, 21.829], [-0.189, 1.1, 23.984], [2.528, 4.904, 23.984], [0.083, 3.763, 23.984], [-2.363, 2.622, 23.984], [2.8, 7.567, 23.984], [0.354, 6.426, 23.984], [-2.091, 5.284, 23.984], [-4.537, 4.143, 23.984], [0.626, 9.088, 23.984], [-1.82, 7.947, 23.984], [-4.265, 6.806, 23.984], [-6.711, 5.665, 23.984], [-1.548, 10.61, 23.984], [-3.993, 9.469, 23.984], [-6.439, 8.328, 23.984], [-8.885, 7.186, 23.984], [-3.722, 12.131, 23.984], [-6.167, 10.99, 23.984], [2.256, 2.241, 23.984], [4.974, 6.045, 23.984]]}, "structure_relaxed_by_DFT": {"cell_angstrom": [[5.435, 7.608, 0.0], [-10.869, 7.608, 0.0], [0.0, 0.0, 29.485]], "elements": ["O", "O", "O", "O", "O", "O", "O", "O", "O", "Ca", "Ca", "Ca", "Ti", "Ti", "Ti", "Ti", "Ti", "Ti", "Ca", "Ca", "Ca", "O", "O", "O", "O", "O", "O", "O", "O", "O", "O", "O", "O", "O", "O", "O", "O", "O", "O", "Ca", "Ca", "Ca", "Ti", "Ti", "Ti", "Ti", "Ti", "Ti", "Ca", "Ca", "Ca", "O", "O", "O", "O", "O", "O", "O", "O", "O", "O", "O", "O", "O", "O", "O", "O", "O", "O", "Ca", "Ca", "Ca", "Ti", "Ti", "Ti", "Ti", "Ti", "Ti", "Ca", "Ca", "Ca", "O", "O", "O", "O", "O", "O", "O", "O", "O", "O", "O", "O", "O", "O", "O", "O", "O", "O", "Ca", "Ca", "Ca", "Ti", "Ti", "Ti", "Ti", "Ti", "Ti", "Ca", "Ca", "Ca", "O", "O", "O", "O", "O", "O", "O", "O", "O", "Os", "Os", "Os", "Os", "Os", "Os", "Os", "Os", "Os", "Os", "Os", "Os", "Os", "Os", "Os", "Os", "Os", "Os", "Os", "Os", "Os", "Os", "Os", "Os", "Os", "Os", "Os", "Os", "Os", "Os", "Os", "Os", "Os", "Os", "Os", "Os", "Os", "Os", "Os", "Os", "Os", "Os", "Os", "Os", "Os", "Os", "Os", "Os", "Os", "Os", "Os", "Os", "Os", "Os", "Os", "Os", "Os", "Os", "Os", "Os", "Os", "Os", "Os", "Os", "Os", "Os", "Os", "Os", "Os", "Os", "Os", "Os", "Os", "Os", "Os", "Os", "Os", "Os", "Os", "Os"], "positions_angstrom": [[-0.917, 11.352, 5.5], [-6.352, 11.352, 5.5], [-0.917, 3.744, 5.5], [-0.917, 7.666, 5.5], [-6.352, 7.666, 5.5], [4.517, 7.666, 5.5], [-2.886, 13.313, 5.98], [2.549, 5.705, 5.98], [-2.886, 5.705, 5.98], [-5.208, 9.509, 6.401], [0.227, 1.901, 6.401], [0.227, 9.509, 6.401], [-2.404, 7.555, 6.432], [-7.839, 7.555, 6.432], [3.031, 7.555, 6.432], [-2.404, 11.463, 6.432], [-7.839, 11.463, 6.432], [-2.404, 3.855, 6.432], [-5.246, 5.705, 6.199], [-5.246, 13.313, 6.199], [0.188, 5.705, 6.199], [-2.844, 9.509, 6.447], [-8.278, 9.509, 6.447], [2.591, 9.509, 6.447], [-4.314, 11.598, 7.495], [1.121, 3.99, 7.495], [-4.314, 3.99, 7.495], [-9.749, 7.42, 7.495], [1.121, 7.42, 7.495], [-4.314, 7.42, 7.495], [-1.641, 11.666, 8.058], [-7.075, 11.666, 8.058], [-1.641, 4.058, 8.058], [-7.075, 7.352, 8.058], [3.794, 7.352, 8.058], [-1.641, 7.352, 8.058], [-0.138, 9.509, 8.684], [-5.572, 9.509, 8.684], [-0.138, 1.902, 8.684], [-2.866, 13.313, 9.132], [2.568, 5.705, 9.132], [-2.866, 5.705, 9.132], [-5.295, 7.622, 9.054], [-10.73, 7.622, 9.054], [0.14, 7.622, 9.054], [-5.295, 11.397, 9.054], [0.14, 3.789, 9.054], [-5.295, 3.789, 9.054], [-2.463, 9.509, 9.134], [-7.897, 9.509, 9.134], [-2.463, 1.901, 9.134], [-5.307, 13.313, 9.452], [0.127, 5.705, 9.452], [-5.307, 5.705, 9.452], [-3.856, 11.104, 10.22], [1.579, 3.496, 10.22], [-3.856, 3.496, 10.22], [-3.856, 7.916, 10.22], [-9.291, 7.916, 10.22], [1.579, 7.916, 10.22], [-1.12, 11.11, 10.696], [-6.575, 11.128, 10.691], [-1.146, 3.508, 10.639], [-1.123, 7.928, 10.7], [-6.566, 7.905, 10.696], [4.302, 7.866, 10.694], [-7.988, 5.706, 11.447], [2.799, 5.683, 11.408], [-2.611, 5.745, 11.416], [-5.188, 9.539, 11.698], [0.191, 1.924, 11.772], [0.268, 9.533, 11.803], [-2.594, 7.634, 11.775], [-8.097, 7.633, 11.807], [2.806, 7.598, 11.83], [-2.567, 11.407, 11.829], [-8.105, 11.412, 11.786], [-2.666, 3.798, 11.825], [-5.549, 5.684, 11.765], [-5.613, 13.344, 11.761], [-0.148, 5.654, 11.77], [-2.861, 9.52, 12.173], [-8.25, 9.521, 12.18], [2.616, 9.47, 12.172], [-4.263, 11.772, 12.911], [1.111, 4.077, 12.881], [-4.307, 4.066, 12.842], [-9.736, 7.31, 12.875], [1.141, 7.213, 12.975], [-4.278, 7.275, 12.943], [-1.55, 11.606, 13.433], [-6.936, 11.73, 13.419], [-1.546, 4.085, 13.262], [-6.989, 7.384, 13.431], [3.887, 7.242, 13.37], [-1.59, 7.444, 13.414], [0.025, 9.455, 14.169], [-5.455, 9.532, 14.08], [-0.319, 1.887, 14.09], [-8.237, 5.736, 14.402], [2.504, 5.665, 14.375], [-2.79, 5.73, 14.378], [-5.341, 7.653, 14.382], [-10.774, 7.649, 14.518], [0.034, 7.606, 14.548], [-5.278, 11.493, 14.416], [-0.01, 3.749, 14.511], [-5.243, 3.822, 14.663], [-2.429, 9.536, 14.406], [-7.843, 9.641, 14.422], [-2.62, 1.776, 14.443], [-5.016, 13.345, 15.052], [-0.351, 5.593, 15.017], [-5.362, 5.71, 14.995], [-3.698, 11.13, 15.525], [1.666, 3.66, 15.242], [-3.469, 3.754, 15.202], [-3.797, 7.84, 15.601], [-9.194, 8.131, 15.302], [1.734, 7.572, 15.499], [4.1, 7.454, 17.308], [1.388, 3.607, 17.259], [-1.086, 2.463, 17.26], [1.88, 8.893, 17.332], [1.657, 6.342, 17.33], [-0.789, 5.181, 17.179], [-3.281, 3.953, 17.222], [-0.329, 10.442, 17.249], [-0.597, 7.837, 17.31], [-3.005, 6.704, 17.314], [-5.472, 5.521, 17.198], [-2.482, 11.98, 17.259], [-2.719, 9.308, 17.434], [-5.173, 8.172, 17.271], [-7.595, 7.062, 17.32], [-4.679, 13.504, 17.262], [-4.891, 10.854, 17.273], [-7.269, 9.723, 17.374], [1.127, 0.943, 17.264], [3.81, 4.758, 17.332], [-0.462, 1.09, 19.419], [2.254, 4.877, 19.401], [-0.198, 3.743, 19.379], [-2.626, 2.607, 19.38], [2.536, 7.541, 19.435], [0.072, 6.392, 19.421], [-2.359, 5.251, 19.351], [-4.816, 4.116, 19.362], [0.342, 9.068, 19.454], [-2.081, 7.905, 19.45], [-4.549, 6.766, 19.409], [-6.98, 5.638, 19.366], [-1.804, 10.605, 19.425], [-4.295, 9.445, 19.465], [-6.71, 8.299, 19.444], [-9.162, 7.158, 19.391], [-3.995, 12.112, 19.41], [-6.434, 10.971, 19.452], [1.98, 2.222, 19.408], [4.701, 6.026, 19.427], [4.064, 7.422, 21.587], [1.346, 3.618, 21.587], [-1.099, 2.477, 21.587], [1.89, 8.944, 21.587], [1.618, 6.281, 21.587], [-0.828, 5.14, 21.587], [-3.273, 3.998, 21.587], [-0.284, 10.465, 21.587], [-0.556, 7.802, 21.587], [-3.002, 6.661, 21.587], [-5.447, 5.52, 21.587], [-2.458, 11.987, 21.587], [-2.73, 9.324, 21.587], [-5.175, 8.183, 21.587], [-7.621, 7.042, 21.587], [-4.632, 13.508, 21.587], [-4.904, 10.846, 21.587], [-7.349, 9.704, 21.587], [1.074, 0.955, 21.587], [3.792, 4.759, 21.587], [-0.465, 1.082, 23.742], [2.252, 4.886, 23.742], [-0.194, 3.745, 23.742], [-2.639, 2.604, 23.742], [2.524, 7.549, 23.742], [0.078, 6.408, 23.742], [-2.367, 5.266, 23.742], [-4.813, 4.125, 23.742], [0.35, 9.07, 23.742], [-2.096, 7.929, 23.742], [-4.541, 6.788, 23.742], [-6.987, 5.647, 23.742], [-1.824, 10.592, 23.742], [-4.27, 9.451, 23.742], [-6.715, 8.31, 23.742], [-9.161, 7.168, 23.742], [-3.998, 12.114, 23.742], [-6.443, 10.972, 23.742], [1.98, 2.223, 23.742], [4.698, 6.027, 23.742]]}, "notes_on_the_results": {"warnings": ["The ceramic's top, from which the height is taken, is at its highest O, and 0.21 Å above the bare face's. Of the atoms in its outer 1 Å, 5 of 12 O have risen by 0.10 to 0.21 Å, 1 of 6 Ti has risen by 0.21 Å, 5 of 12 O have sunk by 0.15 to 0.36 Å and 3 of 6 Ca have sunk by 0.30 to 0.33 Å. The rest have kept their heights within 0.1 Å."]}, "run_times": ["search of a film's placings with PET-MAD (200 atoms): 169 s on 16 vCPUs (Intel Xeon).", "r²SCAN+rVV10 relaxation of a slab, 5 runs (80 to 200 atoms): 55 to 4,803 s each on 16 vCPUs (AMD EPYC, Intel Xeon).", "r²SCAN+rVV10 levels of a slab (200 atoms): 185 s on 16 vCPUs (AMD EPYC)."]}